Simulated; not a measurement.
{"formula": "GeSe2", "space_group": "I-42d", "property": "phonon-limited carrier mobility", "of": {"carriers": "holes"}, "method": {"name": "Iterated Boltzmann equation with all phonons and electron–phonon matrix elements in PBEsol at the structure given, dipoles and quadrupoles included, on bands that our own script fitted to HSE06's, with spin–orbit coupling in the bands but not in the permittivities", "program": "ABINIT 10.8.3, and our DFT code for HSE06's bands", "known_error": "It leaves out defects, dopants and two-phonon scattering, and in our tests on ten mobilities it gave 0.7 to 3.2 times the measured value, and typically 1.7 times."}, "notes": ["The conductivity mass is the harmonic mean over three axes.", "Values without an axis are means over directions.", "The acoustic phonons' share is that of the resistivity's mean over directions, on the coarser mesh of wavevectors.", "The remaining notes are on the crystal's structure and ground state.", "The gap in r²SCAN+rVV10 is typically 20 to 30% too narrow, by our tests."], "caution": "Some of these results are doubtful; see the notes after them.", "structure": {"cell": {"a": 5.798, "c": 9.629}, "sites": [["Ge", "4a", 0, 0, 0], ["Se", "8d", 0.2474, 0.25, 0.125]], "relaxed_in": "r²SCAN+rVV10", "starting_structure": "a calculated one from the Materials Project"}, "values": {"drift_mobility_300K_cm2_per_V_s": 61, "drift_mobility_by_axis_300K_cm2_per_V_s": {"a": 48, "c": 88}, "weighted_mobility_300K_cm2_per_V_s": 40, "diffusion_coefficient_300K_cm2_per_s": 1.6, "momentum_relaxation_time_300K_fs": 23, "acoustic_branches_share_of_resistance_to_nearest_5_percent": 10, "conductivity_mass_300K_in_electron_masses": 0.66, "conductivity_mass_by_axis_300K_in_electron_masses": {"a": 0.9, "c": 0.44}, "density_of_states_mass_of_all_valleys_300K_in_electron_masses": 0.75, "effective_density_of_states_300K_1e19_per_cm3": 1.6, "modelled_seebeck_coefficient_at_1e18_per_cm3_300K_microvolt_per_K": 410, "modelled_highest_power_factor_300K_microwatt_per_cm_K2": 4.3, "electronic_permittivity": 6.8, "static_permittivity": 10.7, "highest_phonon_energy_meV": 39}, "ground_state": {"method": "r²SCAN+rVV10", "program": "our DFT code", "energy_above_hull_meV_per_atom": 0, "magnetic_order": "none"}, "notes_on_the_results": {"notes": ["The holes lie in one valley at Γ. The band's next maximum is 0.24 eV further from the gap, in four valleys near k = (0.58, 0, 0) in the cell's reciprocal vectors. The valleys' places and number are PBEsol's.", "The permittivities are PBEsol's, with its gap widened by 0.93 eV, as much as HSE06 widens it between PBEsol's edges. 1/ε∞ − 1/ε₀, together with the polar phonons' energy, sets how strongly those of long wavelength scatter. At shorter wavelengths the scattering keeps more of PBEsol's own screening.", "The Seebeck coefficient and the power factor are from a model with these carriers alone, in which the conductivity is a power of the energy, fitted to the Boltzmann equation's solution. The power factor is the highest within the doping that the model covers, at about 2 × 10¹⁹ per cm³. The model leaves out scattering by dopants, screening by their carriers, and phonon drag. In our tests on 19 samples of seven crystals, within the doping that it covers, it gave 0.3 to 1.4 times the measured Seebeck coefficients, and typically 0.8 times. It gave 1.2 to 6 times four measured power factors.", "With PBEsol's own bands (conductivity mass 0.66 mₑ) and electronic permittivity (8.0), the mobility would be about 1.2 times as high. With a third as many wavevectors for the carriers, the mobility is 18% higher, so a finer mesh would probably lower it further. That is for the mean. The coarser mesh gives 55 in the basal plane and 110 along c."]}, "run_times": {"this_property": ["ABINIT, PBEsol search for band valleys with its ground state (6 atoms, bands with spin–orbit coupling): 14 min on 32 vCPUs (AMD EPYC).", "ABINIT, PBEsol DFPT electron–phonon coupling with its ground state and iterative Boltzmann mobilities (6 atoms, 3×3×3 q-mesh, k-meshes up to 28×28×28 near the band edge, bands with spin–orbit coupling): 44 min on 60 vCPUs (AMD EPYC)."]}}